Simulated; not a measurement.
{"formula": "Mg2TiZn6", "space_group": "P6/mmm", "property": "optical response and colour of a metal", "method": {"name": "r²SCAN", "program": "dft", "known_error": "In our tests on 21 metals, its reflectance near 633 nm missed the measured one by 4 percentage points in the median, but by 19 to 28 in copper, TiN and AuAl₂, and in an earlier test by 38 in VN."}, "notes": ["The spectrum is that of independent particles, without local fields or spin–orbit coupling. The free electrons' damping isn't calculated, but taken as 0.1 eV. The transitions between bands are smeared by 0.1 eV, and their lifetimes, which would smooth peaks and dips, are left out.", "A reflectance is a flat surface's at normal incidence, and the colour is that of its mirror reflection in daylight. They and ε are means over polarisations. The film is free-standing and has that mean ε, and the sunlight is AM1.5G. The sphere is far smaller than the wavelength, and a value for a range is a mean over photon energy.", "These are the figures of the magnetic order that is given, and can change much with that order. The plasma energy and colour can be far off if the moments are false.", "The lowest plasmon is taken as the first energy at which ε₁ rises through zero with an ε₂ under 2, or under 5 if that zero is sharp. The strongest peak of energy loss can lie far higher. Over 8 eV ε₁ often grazes zero, so the plasmon can be many eV wide, and another zero could have counted. Its energy hasn't been tested against measurement.", "The remaining notes are on the crystal's structure and ground state.", "r²SCAN can give a metal moments that are too large, or that the real one lacks, and can choose the wrong order."], "values": {"unscreened_plasma_energy_of_free_electrons_eV": 5.0, "least_unscreened_plasma_energy_over_polarisations_eV": 4.9, "polarisation_of_plasmon_and_onset": "none, as they are those of the mean ε", "lowest_plasmon_eV": 12.9, "interband_onset_eV": null, "reflectance_percent": {"450 nm": 67, "550 nm": 65, "633 nm": 66, "650 nm": 67}, "permittivity_at_633_nm": {"ε1": -9.7, "ε2": 26}, "interband_ε2": {"0.5 eV": 68, "0.75 eV": 57, "1 eV": 38, "1.25 eV": 46, "1.5 eV": 42, "2 eV": 26, "3 eV": 15, "5 eV": 4.3}, "plasmonic_quality_−ε1/ε2_at_633_nm": 0.37, "colour_CIELAB": {"L*": 84, "a*": 0, "b*": -1, "C*": 1}, "sunlight_absorbed_by_an_opaque_piece_percent": 32, "daylight_through_a_10_nm_film_percent": 16, "width_of_hyperbolic_range_eV": 0.0, "absorption_of_a_small_sphere_in_water_um2_per_um3": {"400 to 700 nm": 11, "700 to 1350 nm": 3.3}, "mean_interband_ε2_from_800_to_2500_nm": 48}, "structure": {"cell": {"a": 7.51, "c": 2.917}, "sites": [["Mg", "2c", "1/3", "2/3", 0], ["Ti", "1a", 0, 0, 0], ["Zn", "6k", 0.3304, 0, 0.5]], "relaxed_in": "r²SCAN", "starting_structure": "a calculated one from the Alexandria database"}, "ground_state": {"method": "r²SCAN", "program": "dft", "energy_above_hull_meV_per_atom": 57, "magnetic_order": "ferromagnetic"}, "notes_on_the_results": {"notes": ["The free electrons' plasma energy is 5.00 eV (4.9 across c and 5.2 along c). With the transitions between bands, the lowest plasmon lies at 12.90 eV, where the mean ε₁ rises through zero and ε₂, with the free electrons' part, is 0.53.", "The mean ε₂ of the transitions between bands is already over 1 at 0.3 eV, the lowest energy that is looked at, so no onset is given. A clear window, in which it stays under 1 just above the plasmon, is looked for only where the plasmon lies under 5 eV.", "The absorption of a small sphere of it in water has no strong, clear peak between 0.5 and 5 eV, but rises to 71 μm² per μm³ by 5 eV. The sphere's plasmon needs ε₁ near −3.5 and a small ε₂.", "From 0.99 eV to 1.40 eV, ε₁ is negative for one polarisation and positive for another. But to count as hyperbolic it has to be larger in size than ε₂ in both, and no such range is 0.05 eV wide. Within that stretch it comes nearest at 1.16 eV, where ε is 13 + 40i across c and −28 + 53i along c."]}, "run_times": {"this_property": ["r²SCAN single point with independent-particle optics (9 atoms, 816 k-points, 103 bands, k·p interpolation between the k-points, spin-polarised): 3.0 min on 4 vCPUs (AMD EPYC)."]}}